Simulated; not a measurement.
{"formula": "CoFeSe2", "space_group": "P-4m2", "property": "electric field gradients and quadrupole couplings", "method": {"name": "r²SCAN+rVV10", "program": "dft", "known_error": "In our tests on 74 crystals, none a known magnet or with a U, 83 quadrupole couplings lay typically 10% from the measured ones, but small ones can be far off, and in four salts with nearly degenerate d orbitals Fe's Mössbauer splittings were mostly 1.6 to 3 times too large."}, "notes": ["The gradients are for atoms at rest. Vzz is the tensor's principal value of largest size. A coupling is the size of eQVzz/h, for the isotope's tabulated quadrupole moment Q (Stone, IAEA, INDC(NDS)-0833, 2021).", "The remaining notes are on the crystal's structure and ground state.", "r²SCAN's large moments can open a gap in a chalcogenide or pnictide of Fe, Co or Ni that is really a metal, as FeSe is, though a real gap may also be over twice as wide.", "r²SCAN+rVV10 can choose the wrong magnetic order, or give one to a crystal that really has none."], "caution": "The crystal's structure or ground state is in some doubt; see the notes after the results.", "values": {"sites": {"Co": {"Vzz_1e21_V_per_m2": 4.06, "asymmetry": 0.03, "Vzz_axis": "at right angles to c (towards a neighbouring Fe)", "isotope": "59Co", "quadrupole_coupling_size_MHz": 41.2, "highest_NQR_line_MHz": 8.84}, "Fe": {"Vzz_1e21_V_per_m2": 3.71, "asymmetry": 0.46}, "Se": {"Vzz_1e21_V_per_m2": -5.35, "asymmetry": 0.71}}}, "structure": {"cell": {"a": 3.819, "c": 5.555}, "sites": [["Co", "1a", 0, 0, 0], ["Fe", "1b", 0.5, 0.5, 0], ["Se", "2g", 0, 0.5, 0.2643]], "relaxed_in": "r²SCAN+rVV10", "starting_structure": "a calculated one from the Alexandria database"}, "ground_state": {"method": "r²SCAN+rVV10", "program": "dft", "energy_above_hull_meV_per_atom": 36, "magnetic_order": "antiferromagnetic"}, "notes_on_the_results": {"notes": ["Among the atoms of Co, Vzz lies along 2 different directions.", "By Löwdin's projections, Co's d orbitals hold 7.72 electrons, and dxy + dx²−y² − (dxz + dyz)/2 − dz² is +0.20, with z along the axis of Vzz. These counts move charge from anions to cations, so they compare only between sites with like neighbours, and to about 0.03 electron. A positive imbalance makes Vzz more positive, but uneven p orbitals, which aren't counted, often outweigh it.", "The gradients are those of the magnetic state, whose order, uneven filling of the orbitals or slight distortion can give a site a gradient or an asymmetry that the structure's symmetry forbids. Where it makes a site's atoms differ, the largest is given. Vzz runs from −5.35 to −2.22 at Se. An NQR line leaves out the hyperfine field of that order, which would split it.", "The remaining notes are on the crystal's structure and ground state.", "Learned potentials relaxed some other structures of this formula and put them higher, and DFT didn't calculate them, so one may still be lower.", "In its magnetic order, a distortion strains the crystal by up to 1.7% and shifts atoms by up to 0.10 Å, which is averaged out in the structure that is given."]}, "run_times": {"this_property": ["r²SCAN+rVV10 single point with electric field gradients (16 atoms, 128 k-points, spin-polarised): 65 s on 16 vCPUs (AMD EPYC).", "r²SCAN+rVV10 single point (16 atoms, 128 k-points, spin-polarised): 70 s on 16 vCPUs (AMD EPYC).", "Together these used 36 vCPU-minutes."]}}